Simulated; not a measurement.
{"formula": "C9H8MnO8", "space_group": "P-1", "property": "refractive index and optical absorption", "method": {"name": "r²SCAN+rVV10 by independent particles, moved to HSE06's gap, without excitons, local fields, phonons or spin–orbit coupling", "program": "dft", "known_error": "We have no test on magnets, and in our tests on 54 other crystals with direct gaps over 1.2 eV, it missed the refractive index measured below the gap by 3% on average."}, "notes": ["In a magnet one shift for all transitions is crude, and those within an ion's own shell, which colour many such crystals, are missing.", "The onsets share the error of HSE06's gap. In our tests on eight chalcogenides of divalent manganese, HSE06 missed the measured gap by 0.3 eV on average, and was about 1 eV too narrow in the one oxide.", "Coordinates of k are in the reciprocal axes of the conventional cell.", "The remaining notes are on the crystal's structure and ground state.", "Without a U, the gap in r²SCAN+rVV10 of a compound with moments on an open d shell can be several times too narrow.", "r²SCAN+rVV10 can choose the wrong magnetic order, or give one to a crystal that really has none."], "structure": {"cell": {"a": 6.254, "b": 7.275, "c": 10.69, "alpha": 91.67, "beta": 99.17, "gamma": 100.49}, "sites": [["Mn", "2i", 0.2344, 0.377, 0.4189], ["H", "2i", 0.1861, 0.5522, 0.9008], ["H", "2i", 0.2577, 0.8928, 0.9556], ["H", "2i", 0.2553, 0.9584, 0.3203], ["H", "2i", 0.3288, 0.7382, 0.2031], ["H", "2i", 0.3488, 0.1201, 0.1419], ["H", "2i", 0.3366, 0.7137, 0.5768], ["H", "2i", 0.3995, 0.7508, 0.442], ["H", "2i", 0.5103, 0.969, 0.3186], ["C", "2i", 0.106, 0.3569, 0.6796], ["C", "2i", 0.1185, 0.9488, 0.7149], ["C", "2i", 0.1585, 0.2837, 0.8079], ["C", "2i", 0.1774, 0.0964, 0.8227], ["C", "2i", 0.2018, 0.408, 0.9139], ["C", "2i", 0.2442, 0.0379, 0.9435], ["C", "2i", 0.2706, 0.3498, 0.0342], ["C", "2i", 0.2928, 0.1638, 0.0484], ["C", "2i", 0.3242, 0.4831, 0.1464], ["O", "2i", 0.0193, 0.5, 0.6722], ["O", "2i", 0.0857, 0.1083, 0.3252], ["O", "2i", 0.1583, 0.2714, 0.5881], ["O", "2i", 0.2704, 0.8821, 0.679], ["O", "2i", 0.2987, 0.6537, 0.122], ["O", "2i", 0.3688, 0.8791, 0.3199], ["O", "2i", 0.3896, 0.4369, 0.2542], ["O", "2i", 0.4105, 0.6634, 0.5122]], "relaxed_in": "r²SCAN+rVV10", "starting_structure": "a measured one from the Crystallography Open Database"}, "values": {"refractive_index_at_long_wavelengths": 1.76, "electronic_permittivity": 3.1, "refractive_index_at_589_nm": 1.81, "refractive_index_at_589_nm_by_polarisation": {"at 21° from a": 1.61, "at 21° from b": 1.84, "at 22° from c": 1.95}, "birefringence_at_long_wavelengths": 0.299, "birefringence_at_589_nm": 0.346, "abbe_number": 22, "onset_of_direct_absorption_at_1_per_μm_eV": 3.57, "onset_above_band_gap_eV": 0.02, "onset_of_direct_absorption_at_10_per_μm_eV": 3.6, "direct_absorption_at_589_nm_per_μm": 0, "efficiency_of_an_ideal_solar_cell_0.5_μm_thick_by_direct_absorption_percent": 1.0}, "ground_state": {"method": "r²SCAN+rVV10", "program": "dft", "energy_above_hull_meV_per_atom": 119, "magnetic_order": "antiferromagnetic"}, "notes_on_the_results": {"notes": ["Every transition is moved up by 1.55 eV, which makes the least direct gap 3.57 eV, as in HSE06. The band gap in HSE06 is 3.55 eV, and without phonons nothing is absorbed between the two.", "The transition across r²SCAN+rVV10's least direct gap, at the zone-boundary point k = (0, 0.5, −0.5), is weak: its Kane energy 2|p|²/m is 0.05 eV, as a mean over polarisations. The first transition at that point whose mean Kane energy is 1 eV or more lies 1.77 eV higher. But absorption is strong just above that gap, so the transition across the least direct gap doesn't describe the edge.", "Some polarisation reaches 1 per μm at 3.57 eV, and at 4.79 eV all of them do, a spread of 1.22 eV. The first polarisation lies at 13° from c and the last at 24° from a, 54° apart. In between, the strongest absorption falls back to 0.34 per μm, at 4.74 eV.", "Up to 11 eV, the mean ε₂, smoothed by 0.1 eV, has 5 peaks, of which the lowest in energy and the most prominent are 1.2 at 3.7 eV, 4.0 at 5.5 eV, 2.9 at 6.2 eV and 1.7 at 8.9 eV."]}, "run_times": {"this_property": ["HSE06 single point with band energies (52 atoms, 18 k-points, bands at 6 k-points, spin-polarised): 2.8 min on 16 vCPUs (AMD EPYC).", "r²SCAN+rVV10 single point with independent-particle optics, 2 runs (52 atoms, 90 k-points, spin-polarised): 4.1 min (1 k-point for the optics, 76 empty bands) and 52 min (129 empty bands, k·p interpolation between the k-points) on 16 vCPUs (AMD EPYC).", "Together these used 16 vCPU-hours."]}}